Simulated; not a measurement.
{"formula": "La2MgAg", "space_group": "P4/mmm", "property": "Bader charges", "method": {"name": "r²SCAN, with Bader's analysis of the density", "program": "our DFT code", "known_error": "In our tests on over 100 crystals, our DFT code's and VASP's mean charges of an element differed by 0.01 e in the median, and by about 0.3 e at most, in perchlorates, where our DFT code's match a calculation with all the electrons."}, "notes": ["A Bader charge is not an oxidation state: in a salt it's usually smaller, and in an alloy it also counts how the atoms share the space.", "Our own script averages the atoms' charges, and gives any maximum of the density on a bond between two like atoms of a non-metal or metalloid to those atoms.", "Electrons between the atoms, as in an electride, count as an atom's unless the density has a maximum there."], "caution": "The crystal's structure or ground state is in some doubt; see the notes after the results.", "values": {"mean_charges_e": {"La": 0.92, "Mg": -0.38, "Ag": -1.47}, "mean_basin_volumes_Å3": {"La": 29.2, "Mg": 25.6, "Ag": 34.0}}, "structure": {"cell": {"a": 5.482, "c": 3.93}, "sites": [["La", "2e", 0, 0.5, 0.5], ["Mg", "1a", 0, 0, 0], ["Ag", "1c", 0.5, 0.5, 0]], "relaxed_in": "r²SCAN", "starting_structure": "a calculated one from the Alexandria database"}, "ground_state": {"method": "r²SCAN", "program": "our DFT code", "energy_above_hull_meV_per_atom": 55, "magnetic_order": "ferromagnetic", "kind_of_order_is_decided_in_this_method": false}, "notes_on_the_results": {"notes": ["The remaining notes are on the crystal's structure and ground state.", "Another structure of this formula, one from Alexandria in space group P4/mmm too but with its atoms arranged differently, lies 36 meV per atom below the crystal.", "The magnetic order is undecided, since the lowest states are too close to rank with confidence. DFT often gives a metal weak moments that the real one lacks, so this one's may not be real."]}, "run_times": {"this_property": ["Our DFT code, r²SCAN single point with Bader charges (4 atoms, 1,782 k-points, spin-polarised): 70 s on 4 vCPUs (Intel Xeon)."]}}